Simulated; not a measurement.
{"formula": "Ti6ZnC4", "space_group": "Cmcm", "property": "optical response and colour of a metal", "method": {"name": "r²SCAN", "program": "dft", "known_error": "In our tests on 21 metals, its reflectance near 633 nm missed the measured one by 4 percentage points in the median, but by 19 to 28 in copper, TiN and AuAl₂, and in an earlier test by 38 in VN."}, "notes": ["The spectrum is that of independent particles, without local fields or spin–orbit coupling. The free electrons' damping isn't calculated, but taken as 0.1 eV. The transitions between bands are smeared by 0.1 eV, and their lifetimes, which would smooth peaks and dips, are left out.", "A reflectance is a flat surface's at normal incidence, and the colour is that of its mirror reflection in daylight. They and ε are means over polarisations. The film is free-standing and has that mean ε, and the sunlight is AM1.5G. The sphere is far smaller than the wavelength, and a value for a range is a mean over photon energy.", "The lowest plasmon is taken as the first energy at which ε₁ rises through zero with an ε₂ under 2, or under 5 if that zero is sharp. The strongest peak of energy loss can lie far higher. Over 8 eV ε₁ often grazes zero, so the plasmon can be many eV wide, and another zero could have counted. Its energy hasn't been tested against measurement."], "structure": {"cell": {"a": 3.115, "b": 10.325, "c": 16.296}, "sites": [["Ti", "4a", 0, 0, 0], ["Ti", "4c", 0, 0.1448, 0.25], ["Ti", "8f", 0, 0.2741, 0.5773], ["Ti", "8f", 0, 0.4655, 0.1487], ["Zn", "4c", 0, 0.8415, 0.25], ["C", "8f", 0, 0.091, 0.1219], ["C", "8f", 0, 0.3614, 0.0403]], "relaxed_in": "r²SCAN", "starting_structure": "a calculated one from the Alexandria database"}, "values": {"unscreened_plasma_energy_of_free_electrons_eV": 2.76, "least_unscreened_plasma_energy_over_polarisations_eV": 1.83, "polarisation_of_plasmon_and_onset": "along a", "lowest_plasmon_eV": 20.13, "interband_onset_eV": null, "reflectance_percent": {"450 nm": 47, "550 nm": 45, "633 nm": 45, "650 nm": 46}, "permittivity_at_633_nm": {"ε1": 5.5, "ε2": 15}, "interband_ε2": {"0.5 eV": 51, "0.75 eV": 36, "1 eV": 25, "1.25 eV": 20, "1.5 eV": 18, "2 eV": 15, "3 eV": 16, "5 eV": 10}, "colour_CIELAB": {"L*": 73, "a*": 1, "b*": -2, "C*": 2}, "sunlight_absorbed_by_an_opaque_piece_percent": 50, "daylight_through_a_10_nm_film_percent": 28, "width_of_hyperbolic_range_eV": 0.0, "absorption_of_a_small_sphere_in_water_um2_per_um3": {"400 to 700 nm": 13, "700 to 1350 nm": 6.2}, "mean_interband_ε2_from_800_to_2500_nm": 28}, "ground_state": {"method": "r²SCAN", "program": "dft", "energy_above_hull_meV_per_atom": 29, "magnetic_order": "none"}, "notes_on_the_results": {"notes": ["The free electrons' plasma energy is 2.76 eV (3.5 along a, 2.6 along b and 1.8 along c). The plasmon is given for light polarised along a, where the crystal conducts best. That polarisation's ε₁ first rises through zero at 0.94 eV, but with an ε₂ of 22 that is too damped to count as a plasmon. The lowest zero that is sharp, or has little loss, is the plasmon at 20.13 eV.", "For light polarised along a, the ε₂ of the transitions between bands is already over 1 at 0.3 eV, the lowest energy that is looked at, so no onset is given. A clear window, in which it stays under 1 just above the plasmon, is looked for only where the plasmon lies under 5 eV.", "At 633 nm, depending on the polarisation, it reflects 42% along a, 43% along b and 49% along c, a contrast of 7 points.", "The absorption of a small sphere of it in water has no strong, clear peak between 0.5 and 5 eV, but rises to 46 μm² per μm³ by 5 eV. The sphere's plasmon needs ε₁ near −3.5 and a small ε₂.", "From 0.3 eV, the lowest energy that is looked at, to 1.24 eV, ε₁ is negative for one polarisation and positive for another, and that is the widest of several such stretches. But to count as hyperbolic it has to be larger in size than ε₂ in both, and no such range is 0.05 eV wide. Within that stretch it comes nearest at 0.62 eV, where ε is −21 + 37i along a, −7.2 + 54i along b and 10 + 44i along c."]}, "run_times": {"this_property": ["r²SCAN single point with independent-particle optics (22 atoms, 300 k-points, 248 bands, k·p interpolation between the k-points): 72 s on 16 vCPUs (AMD EPYC)."]}}